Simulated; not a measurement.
{"material": "amorphous Ta₁O₁.₅₂N₀.₆₅ on monolayer MoS₂", "family": "amorphous insulators on monolayer channels", "design": {"channel": "MoS2", "host": "Ta", "guest": null, "share": 0.5, "nitrogen": 0.3}, "what": "one periodic stack of amorphous Ta₁O₁.₅₂N₀.₆₅ and monolayer MoS₂, with two interfaces", "formula": "Mo12Ta35H8N23O57S24", "method": "A stack is periodic, with one perfect trigonal prismatic sheet of 12 formula units between the two faces of a film of the insulator. The film was melted and quenched alone by the learned potential PET-MAD, with every mass set to 25 u, and four hydrogens on each face, which extra anions balance (two H₂O in an oxide). Restraints kept it within 21 Å, the anions apart, and each hydrogen on an anion near its face. That potential, with D3's dispersion, laid the sheet on the film and set the stack's height. Then r²SCAN+rVV10 relaxed its atoms for up to about eight steps at Γ, and r²SCAN at one other k-point lined up the sheet and the film's middle by the potentials at their atoms. The insulator's edges are medians over 6 cells of the glass alone, which PET-MAD quenched and r²SCAN relaxed. They are from PBE0 with 1/ε∞ of exact exchange, in one snapshot of PET-MAD's zero-point and 300 K vibrations. The sheet is cut from the 2H crystal, as r²SCAN+rVV10 relaxes that. Its edges are the free sheet's in HSE06, each moved as spin–orbit coupling moves r²SCAN's. The code is our DFT code, but for the crystal, the spin–orbit shifts and the glass's ε∞, which are VASP's.", "check_against_measurements": {"summary": "This method failed its check, against 20 barriers for holes by photoemission on MoS₂ and WS₂ of one or more layers. A change of insulator was 1.31 eV off (root mean square), where 0.5 was allowed and predicting no change gives 1.28. The values were 1.0 eV off, and the worst, one each of TiO₂ and ZnO, 2.5 eV. Three changes of channel on silica were 0.95 eV off, against 0.57. Six conduction edges by internal photoemission were from 0.4 eV too low to 1.4 eV too high. These figures are from before hydrogen was tethered to the anions in the melt. The channel's gap, which the barrier for electrons subtracts, is unchecked, as are the density, the permittivity and the bonds.", "properties": {}}, "caveats": ["The barriers rest on the dipoles of the film's faces, which the potential and the assumed amount of hydrogen set, and the standard errors leave that out. The potential feels no long-range field, and nothing keeps a film unpolarised. So a stack's barriers are for the film's middle, between faces whose own can differ by 2 eV. An insulator that is grown on a sheet may meet it quite differently, and its screening of the sheet's gap isn't included.", "A stack has a gap if r²SCAN gives it over 0.3 eV at its one k-point. The others are averaged in, and the mean is unsound if they are the majority.", "By our own rule, a cell is partly crystallised if its cations' strongest Bragg peak is over half a perfect crystal's. Glassy ones have 0.15 to 0.4 of it, and some lie between.", "The hybrid's gaps of these glasses can miss those of real films by about 2 eV either way. Silica's is 9.9 eV against a measured 8.9 (Afanas'ev and Stesmans, 2000).", "The quick quench leaves defects in some films, such as molecules of water, or silicon with under four anions."], "this_stack": {"electron_barrier_ev": 1.037, "hole_barrier_ev": 0.686, "r2scan_gap_at_one_k_point_ev": 2.125}, "mean_of_all_stacks": {"electron_barrier_ev": 0.726, "hole_barrier_ev": 0.997, "percent_with_a_gap": 93.75}, "partly_crystallised": false, "strongest_bragg_peak_of_the_cations": 0.285, "closest_pair_across_without_hydrogen": {"atoms": "S–O", "angstrom": 2.98}, "hydrogens_on_no_anion": 0, "quench_ps": 13.8, "structure_from_learned_potential": {"lattice_angstrom": [[11.0, 0.0, 0.0], [-5.5, 9.526, 0.0], [0.0, 0.0, 25.98]], "sites_fractional": [["Mo", 0.1678, 0.6685, 0.0557], ["S", 0.8345, 0.3349, 0.9953], ["S", 0.8356, 0.3371, 0.1151], ["Mo", 0.3342, 0.0014, 0.056], ["S", 0.0013, 0.6685, 0.9955], ["S", 0.0004, 0.6683, 0.1152], ["Mo", 0.167, 0.1686, 0.0562], ["S", 0.8343, 0.8346, 0.9955], ["S", 0.8344, 0.8349, 0.1151], ["Mo", 0.335, 0.5029, 0.0564], ["S", 0.0013, 0.1688, 0.9958], ["S", 0.9996, 0.1684, 0.1156], ["Mo", 0.5015, 0.8345, 0.0554], ["S", 0.1679, 0.5012, 0.9964], ["S", 0.167, 0.5021, 0.1157], ["Mo", 0.5011, 0.3354, 0.0561], ["S", 0.168, 0.0025, 0.9961], ["S", 0.1667, 0.001, 0.1156], ["Mo", 0.6675, 0.6682, 0.0554], ["S", 0.3336, 0.3365, 0.9969], ["S", 0.3344, 0.3358, 0.1162], ["Mo", 0.8346, 0.0013, 0.0553], ["S", 0.5009, 0.6678, 0.9957], ["S", 0.5024, 0.6696, 0.1156], ["Mo", 0.6693, 0.1687, 0.0557], ["S", 0.3351, 0.836, 0.996], ["S", 0.3351, 0.8352, 0.1155], ["Mo", 0.8344, 0.5013, 0.0551], ["S", 0.5017, 0.1679, 0.9966], ["S", 0.5013, 0.1685, 0.1154], ["Mo", 0.0005, 0.8346, 0.0554], ["S", 0.667, 0.5011, 0.9956], ["S", 0.6688, 0.5024, 0.1153], ["Mo", 0.0003, 0.335, 0.0556], ["S", 0.6681, 0.0017, 0.9955], ["S", 0.6683, 0.0005, 0.1146], ["O", 0.6693, 0.1278, 0.337], ["Ta", 0.4026, 0.1349, 0.84], ["Ta", 0.3082, 0.1613, 0.6179], ["O", 0.7622, 0.406, 0.5122], ["O", 0.3138, 0.2864, 0.3714], ["O", 0.9517, 0.4643, 0.6855], ["O", 0.0981, 0.7768, 0.8395], ["O", 0.2704, 0.9839, 0.651], ["N", 0.9496, 0.6878, 0.4824], ["O", 0.0866, 0.5716, 0.3883], ["N", 0.0936, 0.8312, 0.4], ["Ta", 0.8705, 0.9083, 0.6796], ["N", 0.2171, 0.0702, 0.8126], ["Ta", 0.0129, 0.2012, 0.5856], ["N", 0.8149, 0.4563, 0.4054], ["O", 0.1894, 0.563, 0.5796], ["O", 0.952, 0.6875, 0.7411], ["Ta", 0.0693, 0.2282, 0.329], ["Ta", 0.6261, 0.7642, 0.3817], ["O", 0.2311, 0.8772, 0.4816], ["O", 0.2809, 0.6698, 0.4684], ["O", 0.0446, 0.1675, 0.8411], ["N", 0.4124, 0.5745, 0.5228], ["Ta", 0.7407, 0.3221, 0.8235], ["O", 0.5673, 0.407, 0.3483], ["Ta", 0.7657, 0.5125, 0.3428], ["O", 0.1271, 0.133, 0.6228], ["N", 0.5979, 0.6079, 0.8191], ["Ta", 0.4018, 0.4258, 0.3172], ["O", 0.5597, 0.8899, 0.3784], ["O", 0.955, 0.3355, 0.3354], ["N", 0.4127, 0.507, 0.7272], ["O", 0.7037, 0.2042, 0.6531], ["O", 0.7922, 0.5118, 0.8246], ["O", 0.9111, 0.3237, 0.8462], ["O", 0.2497, 0.6565, 0.8857], ["O", 0.4969, 0.8952, 0.6454], ["O", 0.0061, 0.6864, 0.5897], ["N", 0.1333, 0.3021, 0.5319], ["Ta", 0.0692, 0.3635, 0.8048], ["O", 0.6252, 0.8673, 0.5594], ["O", 0.9518, 0.9517, 0.4253], ["O", 0.8652, 0.8287, 0.6159], ["O", 0.7919, 0.4093, 0.2908], ["O", 0.5048, 0.9315, 0.4662], ["O", 0.028, 0.9621, 0.7202], ["O", 0.071, 0.0486, 0.3279], ["O", 0.2568, 0.1323, 0.4538], ["O", 0.3857, 0.9519, 0.8463], ["Ta", 0.3572, 0.7027, 0.6161], ["N", 0.5742, 0.104, 0.5635], ["O", 0.4025, 0.3325, 0.5761], ["O", 0.4966, 0.0629, 0.7233], ["Ta", 0.9656, 0.8709, 0.3594], ["Ta", 0.2608, 0.7629, 0.8267], ["O", 0.027, 0.3264, 0.6342], ["O", 0.3754, 0.8227, 0.554], ["O", 0.666, 0.4826, 0.7243], ["Ta", 0.8758, 0.2646, 0.6902], ["O", 0.4459, 0.2535, 0.6699], ["O", 0.4833, 0.6113, 0.3441], ["Ta", 0.9609, 0.3706, 0.4096], ["O", 0.6127, 0.2071, 0.8721], ["Ta", 0.6797, 0.0373, 0.6059], ["Ta", 0.1149, 0.6893, 0.4452], ["N", 0.2467, 0.6966, 0.6731], ["Ta", 0.7201, 0.2228, 0.5094], ["N", 0.4724, 0.6139, 0.626], ["Ta", 0.4292, 0.25, 0.4185], ["O", 0.0211, 0.9353, 0.5305], ["Ta", 0.078, 0.6247, 0.7223], ["O", 0.0671, 0.2778, 0.4032], ["O", 0.0328, 0.4657, 0.4769], ["N", 0.776, 0.1978, 0.4374], ["O", 0.4856, 0.4209, 0.2532], ["O", 0.8914, 0.6994, 0.3183], ["O", 0.7842, 0.8668, 0.3426], ["N", 0.7634, 0.2754, 0.7512], ["O", 0.3023, 0.0686, 0.5558], ["Ta", 0.4195, 0.5673, 0.7943], ["O", 0.6222, 0.7695, 0.4548], ["Ta", 0.2033, 0.4934, 0.5171], ["O", 0.4069, 0.7335, 0.7943], ["Ta", 0.349, 0.9072, 0.6928], ["Ta", 0.5879, 0.0705, 0.4066], ["O", 0.5444, 0.4161, 0.4551], ["N", 0.8286, 0.1529, 0.5537], ["N", 0.5297, 0.2662, 0.7889], ["Ta", 0.0984, 0.9517, 0.4631], ["N", 0.5259, 0.1607, 0.4696], ["Ta", 0.791, 0.2309, 0.2861], ["N", 0.22, 0.3689, 0.2929], ["Ta", 0.4112, 0.0087, 0.5194], ["Ta", 0.5279, 0.5234, 0.5716], ["N", 0.6919, 0.1836, 0.2201], ["Ta", 0.0848, 0.8933, 0.7844], ["Ta", 0.7571, 0.5431, 0.46], ["O", 0.8931, 0.8248, 0.8098], ["O", 0.6471, 0.5244, 0.6251], ["O", 0.0077, 0.2643, 0.7435], ["O", 0.706, 0.6164, 0.5292], ["Ta", 0.7608, 0.6434, 0.7841], ["Ta", 0.5767, 0.5784, 0.686], ["O", 0.4599, 0.1247, 0.377], ["O", 0.7387, 0.6512, 0.4015], ["N", 0.2244, 0.8382, 0.7521], ["Ta", 0.9084, 0.7444, 0.5565], ["N", 0.832, 0.0578, 0.6586], ["N", 0.7194, 0.7534, 0.7159], ["O", 0.3833, 0.2321, 0.897], ["O", 0.2546, 0.4179, 0.8273], ["N", 0.1177, 0.5513, 0.7824], ["N", 0.9143, 0.1489, 0.2756], ["Ta", 0.4968, 0.7733, 0.5042], ["Ta", 0.5904, 0.2687, 0.7215], ["H", 0.688, 0.1146, 0.1934], ["H", 0.4398, 0.4077, 0.2204], ["H", 0.8989, 0.0682, 0.2525], ["H", 0.6467, 0.2368, 0.2053], ["H", 0.1856, 0.6205, 0.9142], ["H", 0.1172, 0.1397, 0.8324], ["H", 0.4665, 0.2897, 0.9169], ["H", 0.9551, 0.0816, 0.8415]]}, "structure_after_r2scan": {"lattice_angstrom": [[11.0, 0.0, 0.0], [-5.5, 9.526, 0.0], [0.0, 0.0, 25.98]], "sites_fractional": [["Mo", 0.1642, 0.6841, 0.0525], ["S", 0.8307, 0.3498, 0.9922], ["S", 0.8314, 0.3513, 0.1126], ["Mo", 0.3308, 0.0168, 0.0526], ["S", 0.9979, 0.6836, 0.9919], ["S", 0.9974, 0.6839, 0.1123], ["Mo", 0.1644, 0.1838, 0.0525], ["S", 0.8313, 0.8501, 0.9917], ["S", 0.831, 0.85, 0.112], ["Mo", 0.3313, 0.5177, 0.0529], ["S", 0.9982, 0.1839, 0.9921], ["S", 0.9972, 0.1827, 0.1125], ["Mo", 0.4973, 0.85, 0.052], ["S", 0.1632, 0.5161, 0.9931], ["S", 0.1638, 0.5172, 0.1127], ["Mo", 0.4978, 0.3507, 0.0527], ["S", 0.1648, 0.0175, 0.9921], ["S", 0.1639, 0.0166, 0.1125], ["Mo", 0.6642, 0.6836, 0.0519], ["S", 0.3308, 0.3518, 0.993], ["S", 0.331, 0.3506, 0.113], ["Mo", 0.8315, 0.0166, 0.0519], ["S", 0.4969, 0.6832, 0.9919], ["S", 0.4985, 0.6844, 0.1124], ["Mo", 0.6651, 0.1839, 0.0528], ["S", 0.3306, 0.8507, 0.9921], ["S", 0.3313, 0.8503, 0.1125], ["Mo", 0.8311, 0.517, 0.0522], ["S", 0.4989, 0.1834, 0.9934], ["S", 0.4976, 0.1838, 0.1127], ["Mo", 0.9978, 0.8503, 0.0521], ["S", 0.6639, 0.5163, 0.9919], ["S", 0.665, 0.5179, 0.1124], ["Mo", 0.9969, 0.3496, 0.0527], ["S", 0.6645, 0.0174, 0.992], ["S", 0.6646, 0.0154, 0.1118], ["O", 0.6726, 0.1392, 0.3398], ["Ta", 0.402, 0.1297, 0.8424], ["Ta", 0.3107, 0.1545, 0.6185], ["O", 0.7653, 0.4045, 0.5125], ["O", 0.3652, 0.3018, 0.3715], ["O", 0.9494, 0.4608, 0.6837], ["O", 0.1001, 0.7675, 0.8402], ["O", 0.276, 0.9775, 0.6514], ["N", 0.9548, 0.6893, 0.4852], ["O", 0.0916, 0.5656, 0.39], ["N", 0.0923, 0.8238, 0.4013], ["Ta", 0.8704, 0.9012, 0.6823], ["N", 0.2147, 0.0589, 0.8153], ["Ta", 0.0134, 0.1928, 0.5879], ["N", 0.8198, 0.4573, 0.4054], ["O", 0.1858, 0.5567, 0.5811], ["O", 0.9476, 0.6775, 0.7427], ["Ta", 0.0656, 0.2282, 0.3312], ["Ta", 0.6335, 0.7643, 0.3806], ["O", 0.2353, 0.8742, 0.481], ["O", 0.2855, 0.666, 0.4699], ["O", 0.0421, 0.1619, 0.8435], ["N", 0.4114, 0.5683, 0.5252], ["Ta", 0.7381, 0.3169, 0.8257], ["O", 0.6095, 0.4515, 0.3295], ["Ta", 0.7966, 0.5292, 0.3385], ["O", 0.1311, 0.1287, 0.6254], ["N", 0.5909, 0.6014, 0.8199], ["Ta", 0.4154, 0.4304, 0.3155], ["O", 0.5722, 0.8949, 0.3795], ["O", 0.9452, 0.3213, 0.3407], ["N", 0.4098, 0.4965, 0.7277], ["O", 0.7058, 0.1944, 0.6543], ["O", 0.7868, 0.5052, 0.8282], ["O", 0.9094, 0.3188, 0.8473], ["O", 0.2672, 0.6551, 0.8826], ["O", 0.4977, 0.8859, 0.6458], ["O", 0.0005, 0.6733, 0.5941], ["N", 0.1328, 0.2967, 0.5343], ["Ta", 0.0647, 0.3548, 0.8048], ["O", 0.6268, 0.86, 0.5593], ["O", 0.95, 0.9425, 0.4285], ["O", 0.8628, 0.8191, 0.6195], ["O", 0.8256, 0.423, 0.2871], ["O", 0.5078, 0.9265, 0.4678], ["O", 0.0284, 0.9549, 0.7226], ["O", 0.0793, 0.057, 0.3327], ["O", 0.2433, 0.1228, 0.4578], ["O", 0.3873, 0.9468, 0.847], ["Ta", 0.3576, 0.6926, 0.6171], ["N", 0.5744, 0.0997, 0.5669], ["O", 0.4061, 0.3225, 0.5749], ["O", 0.4973, 0.0567, 0.7244], ["Ta", 0.9723, 0.8739, 0.3609], ["Ta", 0.2659, 0.7605, 0.8254], ["O", 0.03, 0.3192, 0.6363], ["O", 0.3763, 0.8158, 0.5551], ["O", 0.6633, 0.4766, 0.727], ["Ta", 0.8777, 0.2636, 0.6912], ["O", 0.4494, 0.2491, 0.67], ["O", 0.4902, 0.6173, 0.3423], ["Ta", 0.9641, 0.3675, 0.4131], ["O", 0.6089, 0.2031, 0.8743], ["Ta", 0.6815, 0.0282, 0.6072], ["Ta", 0.1171, 0.6856, 0.4466], ["N", 0.249, 0.6875, 0.6743], ["Ta", 0.7206, 0.221, 0.5123], ["N", 0.4716, 0.6032, 0.6275], ["Ta", 0.422, 0.2316, 0.4279], ["O", 0.0134, 0.9258, 0.5352], ["Ta", 0.0764, 0.6187, 0.7224], ["O", 0.0769, 0.2817, 0.4061], ["O", 0.0348, 0.4683, 0.4799], ["N", 0.7783, 0.1975, 0.4404], ["O", 0.463, 0.4058, 0.2467], ["O", 0.9136, 0.7158, 0.3143], ["O", 0.7931, 0.8711, 0.3424], ["N", 0.7649, 0.2769, 0.7522], ["O", 0.2988, 0.0568, 0.5563], ["Ta", 0.4148, 0.5637, 0.7937], ["O", 0.6182, 0.7551, 0.4538], ["Ta", 0.2032, 0.4882, 0.5192], ["O", 0.4087, 0.7334, 0.7886], ["Ta", 0.352, 0.8999, 0.6938], ["Ta", 0.5913, 0.0697, 0.4082], ["O", 0.552, 0.4138, 0.4543], ["N", 0.8291, 0.1489, 0.5558], ["N", 0.5254, 0.2585, 0.7902], ["Ta", 0.0887, 0.9349, 0.4684], ["N", 0.5289, 0.1558, 0.4732], ["Ta", 0.7894, 0.2331, 0.2853], ["N", 0.2248, 0.3689, 0.3006], ["Ta", 0.4131, 0.9985, 0.5232], ["Ta", 0.5294, 0.5148, 0.5725], ["N", 0.6704, 0.1686, 0.2234], ["Ta", 0.0818, 0.8833, 0.7864], ["Ta", 0.7589, 0.5402, 0.4578], ["O", 0.8907, 0.8159, 0.8127], ["O", 0.6467, 0.5166, 0.6261], ["O", 0.0008, 0.2501, 0.7446], ["O", 0.7057, 0.6112, 0.5302], ["Ta", 0.7559, 0.6362, 0.7869], ["Ta", 0.5757, 0.5708, 0.6879], ["O", 0.4558, 0.1179, 0.3811], ["O", 0.7564, 0.6592, 0.4001], ["N", 0.2209, 0.8296, 0.7516], ["Ta", 0.9042, 0.7316, 0.5602], ["N", 0.8317, 0.0508, 0.6594], ["N", 0.7184, 0.7466, 0.7183], ["O", 0.376, 0.2297, 0.8974], ["O", 0.2508, 0.4119, 0.8266], ["N", 0.1145, 0.543, 0.7819], ["N", 0.9204, 0.162, 0.273], ["Ta", 0.4989, 0.766, 0.5038], ["Ta", 0.5895, 0.263, 0.7235], ["H", 0.6522, 0.0855, 0.201], ["H", 0.3957, 0.3798, 0.2192], ["H", 0.9144, 0.0952, 0.2449], ["H", 0.6292, 0.2229, 0.2061], ["H", 0.2068, 0.5901, 0.9085], ["H", 0.1146, 0.1343, 0.835], ["H", 0.4611, 0.3045, 0.9122], ["H", 0.9534, 0.0751, 0.8452]]}, "definitions": "The barrier for holes is the channel's valence edge less the insulator's, and that for electrons is the insulator's conduction edge less the channel's. By our own rule, the glass's valence edge passes over one filled level for every 20 anions, which in oxides usually puts it 0.2 to 0.7 eV under the highest, and with nitrogen can put it further. Its conduction edge passes over up to as many empty levels that are spread over fewer than ten atoms.", "run_times": ["r²SCAN and HSE06 on the channel in our DFT code, 2 runs (3 to 12 atoms): 8 to 30 s each on 16 vCPUs (AMD EPYC, Intel Xeon).", "melt, quench and vibrations of the glass with PET-MAD, 6 runs (98 atoms): 1,614 to 2,679 s each on 4 vCPUs (AMD EPYC).", "r²SCAN relaxation of the glass in our DFT code, 6 runs (98 atoms): 198 to 735 s each on 16 vCPUs (AMD EPYC, Intel Xeon).", "levels of the glass in our DFT code, once with HSE06 and twice with dielectric-dependent PBE0, 6 runs (98 atoms): 195 to 745 s each on 16 vCPUs (AMD EPYC, Intel Xeon).", "melt and quench of the film with PET-MAD, 16 runs (123 atoms): 758 to 1,588 s each on 4 vCPUs (AMD EPYC, Intel Xeon).", "relaxation of the sheet on the film with PET-MAD and D3, 16 runs (159 atoms): 485 to 645 s each on 4 vCPUs (AMD EPYC).", "r²SCAN+rVV10 relaxation of the stack in our DFT code, 16 runs (159 atoms): 63 to 234 s each on 16 vCPUs (AMD EPYC, Intel Xeon)."]}